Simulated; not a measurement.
{"formula": "Ba0.108Ca0.892O", "space_group": "Fm-3m", "property": "random alloy", "of": {"alloy": "Ba1-xCaxO", "x": 0.892}, "method": {"name": "r²SCAN on a special quasirandom cell of 130 atoms, at 0 K and without the entropy of mixing; the gap is HSE06's without spin–orbit coupling, self-consistent on one k-point, plus what a dense mesh adds in the end members, and with degenerate band edges averaged", "program": "The DFT code, and icet 4.0 for the arrangement", "known_error": "In our tests on four oxides of alkali or alkaline-earth metals to which it gave over 4 eV, HSE06 was 1.0 to 1.7 eV narrower than the measured band gap."}, "notes": ["The distances are means over each shared site's 6 nearest atoms.", "The formation energy is relative to bcc Ba, fcc Ca and O₂ molecules.", "Our list of phases has no other structure of this formula, so none was compared.", "In hindsight, the tests on four oxides probably overstate HSE06's error by about a fifth, since for Li₂O and CaO they set its indirect gap against a measured one that is probably direct. With its direct gaps for those two, HSE06 is about 0.8 to 1.35 eV too narrow."], "caution": "Some of these results are doubtful; see the notes after them.", "values": {"band_gap_eV": 4.71, "band_gap_with_spin_orbit_eV": null, "gap_type": null, "bowing_at_this_x_eV": null, "end_members_gaps_in_this_structure_eV": {"BaO": 3.32, "CaO": 5.31}, "mixing_energy_meV_per_atom": 52.7, "interaction_parameter_eV_per_shared_site": 1.098, "formation_energy_eV_per_atom": -3.116, "density_g_per_cm3": 3.79, "volume_Å3_per_atom": 14.6, "volume_above_vegards_law_percent": 0.8, "mean_nearest_neighbour_distances_Å": {"Ba–O": 2.6, "Ca–O": 2.43}}, "structure": {"cell": {"a": 4.888}, "sites": [[{"Ba": 0.108, "Ca": 0.892}, "4a", 0, 0, 0], ["O", "4b", 0.5, 0.5, 0.5]], "relaxed_in": "r²SCAN", "starting_structure": "one between the relaxed BaO and CaO, both begun in the structure of BaO, which is a measured one from the Crystallography Open Database"}, "ground_state": {"method": "r²SCAN", "program": "dft", "energy_above_hull_meV_per_atom": 53}, "notes_on_the_results": {"notes": ["The valence top has only 28% of its weight at Γ. So the gap is neither direct nor indirect, and may be that of an impurity level within CaO's gap.", "The gap with spin–orbit coupling has no value, since the valence top's levels lie 0.24 eV apart in this cell, and the coupling moves them differently. Taken as it stands, the coupling's change of −0.02 eV would give 4.69 eV.", "The bowing has no value, since a band edge is unlike the end members'. Taken as they stand, the gaps would give 4.61 eV.", "That figure is of the gap from Γ to X, which is 3.81 eV in BaO and 5.31 in CaO.", "The structure is the supercell's average, in BaO's symmetry, and the atoms lie up to 0.29 Å from its sites. A learned potential took the relaxation's first steps, and DFT finished it."]}, "run_times": {"this_property": ["The learned potential PET-MAD, first guess at the structure, which DFT may not use, 2 runs (2 atoms): 9 to 11 s each on 4 vCPUs (AMD EPYC).", "r²SCAN single point, 6 runs (2 atoms): from 4 s (6×6×6 k-mesh, spin-polarised) to 7 s (520 k-points) on 4 vCPUs, summing to 30 s.", "r²SCAN relaxation, 2 runs (2 atoms, 4 steps): 5 s (6×6×6 k-mesh) and 5 s (7×7×7 k-mesh) on 4 vCPUs.", "r²SCAN relaxation (130 atoms, 2×2×2 k-mesh, 5 steps): 2.1 min on 16 vCPUs (AMD EPYC).", "r²SCAN single point with band energies, 7 runs (2 atoms): from 4 s (6×6×6 k-mesh, bands at 17 k-points) to 5 s (7×7×7 k-mesh, bands at 73 k-points) on 4 vCPUs, summing to 30 s.", "r²SCAN single point with band energies (130 atoms, 1 k-point, bands at 4 k-points): 62 s on 16 vCPUs (AMD EPYC).", "The learned potential PET-MAD, relaxations of the shaken end members, with the choice of their supercell (130 atoms): 63 s on 4 vCPUs (AMD EPYC).", "HSE06 single point with band energies, 4 runs (2 atoms, bands at 2 k-points): from 6 s (6×6×6 k-mesh) to 8 s (65 k-points) on 16 vCPUs (AMD EPYC), summing to 26 s.", "icet and the learned potential PET-MAD, search for a special quasirandom structure, and its relaxation to start DFT from (130 atoms): 1.8 min on 4 vCPUs (AMD EPYC).", "r²SCAN+SOC single point with band energies, 2 runs (2 atoms, 65 k-points, bands at 2 k-points): 6 s each on 4 vCPUs (AMD EPYC).", "HSE06 single point with unfolded bands (130 atoms, 1 k-point, bands at 2 k-points): 41 min on 16 vCPUs (AMD EPYC).", "Together these used 12 vCPU-hours.", "Its runs, timed or not, include those on its pure end members."]}}